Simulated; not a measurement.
{"formula": "Ba2Co2Ge2N", "space_group": "P-1", "property": "relaxed structure and formation energy", "method": {"name": "r²SCAN", "program": "dft", "known_error": "On magnetic metals in our tests, it missed measured formation enthalpies by 0.08 eV per atom and volumes by 2% on average. Its competing phases and elements may have used any of our builds. Put on one zero, their energies agreed within 0.13 meV per atom in nine of ten, but about one magnetic run in fifty ended in another state."}, "notes": ["A learned potential took the relaxation's first steps, and DFT finished it. No distortion of lower symmetry was looked for, except any that an order of spins or orbitals brings, so the crystal may be unstable against one.", "The hull is built from a list of measured and predicted phases of these elements, in the same method. Most of those were relaxed by a learned potential and then loosely by DFT, which in a few left the potential's cell as it was.", "In our tests the cohesive energies of 22 transition metals missed by 0.4 eV per atom on average, and a compound carries its elements' errors in proportion.", "The states at the Fermi level are averaged over about 0.1 eV.", "Our list of phases has no other structure of this formula, so none was compared.", "r²SCAN can give a metal moments that are too large, or that the real one lacks, and can choose the wrong order.", "r²SCAN puts the magnetic metals Cr, Fe and Co too low in energy beside many of their compounds, so this crystal's energy above the hull may be too high."], "caution": "Some of these results are doubtful; see the notes after them.", "values": {"formation_energy_eV_per_atom": -0.499, "energy_above_hull_meV_per_atom": 15, "cohesive_energy_eV_per_atom": 4.22, "band_gap_eV": 0.0, "states_at_fermi_level_per_eV_per_atom": 0.37, "unenhanced_sommerfeld_coefficient_mJ_per_K2_per_mol_of_atoms": 0.88, "density_g_per_cm3": 6.1, "volume_Å3_per_atom": 21.46, "magnetic_order": "antiferromagnetic", "kind_of_order_is_decided_in_this_method": true, "net_moment_μB_per_formula_unit": 0.0, "dimensions_of_bonding": 3, "is_polar": false, "nearest_neighbours_Å": {"Co–N": 1.73, "Co–Ge": 2.34, "Ba–N": 2.81}, "neighbours": {"Ba": "2 N at 2.81 and 3.01 Å, 5 Co at 3.16 to 3.77 Å, 6 Ge at 3.27 to 3.81 Å and 1 Ba at 3.80 Å", "Co": "1 N at 1.73 Å, 3 Ge (1 at 2.34, 1 at 2.38 and 1 at 2.43 Å), 2 Co at 3.04 and 3.45 Å and 4 Ba at 3.16 to 3.51 Å", "Ge": "3 Co (1 at 2.34, 1 at 2.38 and 1 at 2.43 Å), 1 Ge at 2.81 Å and 6 Ba at 3.27 to 3.81 Å [1 more Ge at 3.61 Å]", "N": "2 Co at 1.73 Å (180° apart) and 4 Ba (2 at 2.81 and 2 at 3.01 Å) [NCo₂Ba₄ octahedron, uneven bonds, angles 85 to 95°]"}, "lowest_mixture_of_other_formulas": [{"formula": "Ba3Ge2N2", "space_group": "P2_1/m", "share_of_atoms": 0.5, "formation_energy_eV_per_atom": -0.759, "structure_is_from": "the Materials Project"}, {"formula": "Co", "share_of_atoms": 0.286}, {"formula": "BaGe2", "space_group": "Pnma", "share_of_atoms": 0.214, "formation_energy_eV_per_atom": -0.631, "structure_is_from": "the Materials Project"}], "energy_above_that_mixture_meV_per_atom": 15}, "structure": {"cell": {"a": 4.196, "b": 6.125, "c": 6.518, "alpha": 99.55, "beta": 106.56, "gamma": 104.52}, "sites": [["Ba", "2i", 0.2568, 0.8052, 0.6843], ["Co", "2i", 0.0483, 0.2645, 0.9324], ["Ge", "2i", 0.4487, 0.6177, 0.1864], ["N", "1a", 0, 0, 0]], "relaxed_in": "r²SCAN", "before_relaxation": {"source": "a calculated one from the Alexandria database", "space_group": "C2/m", "cell": {"a": 12.093, "b": 4.151, "c": 7.635, "beta": 126.97}, "sites": [["Ba", "4i", 0.4441, 0, 0.6874], ["Co", "4i", 0.1682, 0, 0.0864], ["Ge", "4i", 0.2121, 0, 0.8121], ["N", "2a", 0, 0, 0]]}}, "notes_on_the_results": {"notes": ["The crystal's relaxation began in space group C2/m with 7 atoms in the primitive cell, and didn't keep that symmetry.", "The formation energy is relative to bcc Ba, ferromagnetic fcc Co (lower in r²SCAN than its usual form), diamond Ge and N₂ molecules.", "Against the structure on which the magnetic orders were first compared, the lowest one's relaxation strains the crystal by up to 7.0% and shifts atoms by up to 0.23 Å."]}, "run_times": {"relaxation_and_ground_state": ["The learned potential PET-OMat, first guess at the structure, which DFT may not use (7 atoms): 7 s on 4 vCPUs (Intel Xeon).", "r²SCAN single point, 2 runs (7 atoms): 11 s (300 k-points, light settings) and 13 s (72 k-points, spin-polarised) on 4 vCPUs (AMD EPYC).", "r²SCAN single point, 23 runs (spin-polarised): from 9 s (7 atoms, 300 k-points, light settings) to 90 s (14 atoms, 384 k-points) on 16 vCPUs (AMD EPYC), summing to 8.4 min.", "r²SCAN relaxation, 6 runs: from 17 s (7 atoms, 288 k-points, 7 steps) to 66 s (14 atoms, 150 k-points, spin-polarised, 9 steps) on 16 vCPUs (AMD EPYC), summing to 3.9 min.", "r²SCAN single point with band energies (14 atoms, 384 k-points, bands at 384 k-points, spin-polarised): 2.1 min on 16 vCPUs (AMD EPYC).", "Together these used 3.9 vCPU-hours."]}}